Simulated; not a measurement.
{"formula": "Zn2SiO4", "space_group": "R-3", "property": "band gap", "method": {"name": "HSE06, without phonons or spin–orbit coupling, but for the values that name the coupling", "program": "dft"}, "values": {"band_gap_eV": 4.84, "gap_type": "direct", "valence_top_at": "Γ", "conduction_bottom_at": "Γ", "least_direct_gap_eV": 4.84, "band_gap_with_spin_orbit_eV": 4.84}, "measured": ["Measured: band gap 5.4 eV (willemite)."], "structure": {"cell": {"a": 13.944, "c": 9.288}, "sites": [["Zn", "18f", 0.0171, 0.2095, 0.0844], ["Zn", "18f", 0.0222, 0.2144, 0.4184], ["Si", "18f", 0.0155, 0.2114, 0.7504], ["O", "18f", 0.0035, 0.3219, 0.7488], ["O", "18f", 0.0771, 0.2058, 0.8965], ["O", "18f", 0.0821, 0.208, 0.6068], ["O", "18f", 0.1049, 0.2153, 0.2501]], "relaxed_in": "r²SCAN", "starting_structure": "a measured one from the Crystallography Open Database"}, "ground_state": {"method": "r²SCAN", "program": "dft", "energy_above_hull_meV_per_atom": 0, "band_gap_eV": 3.49, "magnetic_order": "none"}, "notes_on_the_results": {"notes": ["Spin–orbit coupling doesn't change the gap in r²SCAN on this structure, and so is taken not to change HSE06's."], "on_the_method": {"known_error": "In our tests on crystals other than halides to which it gave 4 to 6 eV, HSE06 missed 14 measured band gaps by 0.4 eV on average, nearly always too narrow, and 28 edges of absorption by as much, either way."}}, "run_times": {"this_property": ["HSE06 single point (42 atoms, 3×3×3 k-mesh): 99 s on 16 vCPUs (AMD EPYC).", "r²SCAN+SOC single point with band energies (42 atoms, 3×3×3 k-mesh, with a search for the band edges): 25 min on 16 vCPUs (Intel Xeon).", "Together these used 7.2 vCPU-hours.", "Of these, the runs added for a study of the band edges with spin–orbit coupling used 6.8 vCPU-hours."]}}